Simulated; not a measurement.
{"formula": "Y2CoCdC", "space_group": "P4/mmm", "property": "Bader charges", "method": {"name": "r²SCAN, with Bader's analysis of the density", "program": "our DFT code", "known_error": "In our tests on over 100 crystals, our DFT code's and VASP's mean charges of an element differed by 0.01 e in the median, and by about 0.3 e at most, in perchlorates, where our DFT code's match a calculation with all the electrons."}, "notes": ["A Bader charge is not an oxidation state: in a salt it's usually smaller, and in an alloy it also counts how the atoms share the space.", "Our own script averages the atoms' charges, and gives any maximum of the density on a bond between two like atoms of a non-metal or metalloid to those atoms.", "Electrons between the atoms, as in an electride, count as an atom's unless the density has a maximum there.", "The remaining notes are on the crystal's structure and ground state.", "r²SCAN puts the magnetic metals Cr, Fe and Co too low in energy beside many of their compounds, so one that has been made can seem unstable, most of all where that element is among its competing phases.", "r²SCAN can give a metal moments that are too large, or that the real one lacks, and can choose the wrong order."], "structure": {"cell": {"a": 5.078, "c": 3.683}, "sites": [["Y", "2e", 0, 0.5, 0.5], ["Co", "1a", 0, 0, 0], ["Cd", "1c", 0.5, 0.5, 0], ["C", "1b", 0, 0, 0.5]], "relaxed_in": "r²SCAN", "starting_structure": "a calculated one from the Open Quantum Materials Database"}, "values": {"mean_charges_e": {"Y": 1.65, "Co": -0.22, "Cd": -1.36, "C": -1.71}, "mean_basin_volumes_Å3": {"Y": 16.0, "Co": 17.9, "Cd": 30.6, "C": 14.5}}, "ground_state": {"method": "r²SCAN", "program": "our DFT code", "energy_above_hull_meV_per_atom": 27, "magnetic_order": "antiferromagnetic"}, "run_times": {"this_property": ["Our DFT code, r²SCAN single point with Bader charges (10 atoms, 512 k-points, spin-polarised): 27 s on 16 vCPUs (Intel Xeon)."]}}